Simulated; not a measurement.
{"formula": "Fr3OI", "space_group": "P6_3/mmc", "property": "spin–orbit splittings at the band edges", "method": {"name": "r²SCAN with spin–orbit coupling", "program": "dft", "known_error": "In our tests on 11 semiconductors with no atom heavier than tellurium, r²SCAN's split-off energies were typically 5% under the measured ones (in Carrier and Wei, arXiv:cond-mat/0403409), while its gaps are usually too narrow, and its spin splittings have had only one test against measurement (Sakano et al., arXiv:1205.3005)."}, "notes": ["The bands, and so the gap, were made self-consistent with spin–orbit coupling, with no atom moved.", "The crystal has an inversion, which with time reversal keeps every level twofold, so no band's spins are split.", "The remaining notes are on the crystal's structure and ground state.", "Nearly all the compounds of Fr from which the hull is built are copies of like elements' compounds, so a missing competing phase is likelier than usual.", "The gap in r²SCAN+rVV10 is typically 20 to 30% too narrow, by our tests."], "values": {"r²SCAN_gap_without_the_coupling_eV": 1.86, "r²SCAN_gap_with_the_coupling_eV": 1.78, "valence_top_at": "M", "conduction_bottom_at": "Γ", "valence_spin_splitting_meV": 0, "valence_spin_splitting_coefficient_α_eV_Å": 0, "conduction_spin_splitting_meV": 0, "conduction_spin_splitting_coefficient_α_eV_Å": 0}, "structure": {"cell": {"a": 8.153, "c": 7.172}, "sites": [["Fr", "6h", 0.8413, 0.6826, 0.25], ["O", "2a", 0, 0, 0], ["I", "2c", "1/3", "2/3", 0.25]], "relaxed_in": "r²SCAN+rVV10", "starting_structure": "a guess, made by putting other elements into another crystal's structure, with its cell estimated from like compounds, by learned potentials and a fit to DFT's volumes"}, "ground_state": {"method": "r²SCAN+rVV10", "program": "dft", "energy_above_hull_meV_per_atom": 0, "magnetic_order": "none"}, "notes_on_the_results": {"notes": ["Without the coupling, neither edge is a threefold level that lies clear of the other bands, so no split-off energy is given.", "The remaining notes are on the crystal's structure and ground state.", "Rough estimates put some other structures of this formula higher. They rest partly on a stored DFT result in the DFT code's r²SCAN, shifted by a fit to the scale of the DFT code's r²SCAN+rVV10, and partly on a structure that a learned potential relaxed, and DFT didn't."]}, "run_times": {"this_property": ["r²SCAN single point, 2 runs (10 atoms): 18 s (36 k-points) and 31 s (150 k-points) on 4 vCPUs (Intel Xeon).", "r²SCAN single point with band energies, 2 runs (10 atoms, 36 k-points): 64 s (bands at 17 k-points) and 70 s (bands at 40 k-points) on 4 vCPUs (Intel Xeon).", "r²SCAN+SOC single point with band energies (10 atoms, 36 k-points, with a search for the band edges over many further k-points): 7.0 min on 16 vCPUs (Intel Xeon).", "Together these used 2.1 vCPU-hours."]}}